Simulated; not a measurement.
{"formula": "Ti3Co4In", "space_group": "P4/mmm", "property": "optical response and colour of a metal", "method": {"name": "r²SCAN", "program": "dft", "known_error": "In our tests on 21 metals, its reflectance near 633 nm missed the measured one by 4 percentage points in the median, but by 19 to 28 in copper, TiN and AuAl₂, and in an earlier test by 38 in VN."}, "notes": ["The spectrum is that of independent particles, without local fields or spin–orbit coupling. The free electrons' damping isn't calculated, but taken as 0.1 eV. The transitions between bands are smeared by 0.1 eV, and their lifetimes, which would smooth peaks and dips, are left out.", "A reflectance is a flat surface's at normal incidence, and the colour is that of its mirror reflection in daylight. They and ε are means over polarisations. The film is free-standing and has that mean ε, and the sunlight is AM1.5G. The sphere is far smaller than the wavelength, and a value for a range is a mean over photon energy.", "These are the figures of the magnetic order that is given, and can change much with that order. The plasma energy and colour can be far off if the moments are false.", "The lowest plasmon is taken as the first energy at which ε₁ rises through zero with an ε₂ under 2, or under 5 if that zero is sharp. The strongest peak of energy loss can lie far higher. Over 8 eV ε₁ often grazes zero, so the plasmon can be many eV wide, and another zero could have counted. Its energy hasn't been tested against measurement.", "The remaining notes are on the crystal's structure and ground state.", "r²SCAN puts the magnetic metals Cr, Fe and Co too low in energy beside many of their compounds, so one that has been made can seem unstable, most of all where that element is among its competing phases.", "r²SCAN can give a metal moments that are too large, or that the real one lacks, and can choose the wrong order."], "values": {"unscreened_plasma_energy_of_free_electrons_eV": 3.05, "least_unscreened_plasma_energy_over_polarisations_eV": 2.63, "polarisation_of_plasmon_and_onset": "along c", "lowest_plasmon_eV": 14.46, "interband_onset_eV": null, "reflectance_percent": {"450 nm": 55, "550 nm": 53, "633 nm": 55, "650 nm": 54}, "permittivity_at_633_nm": {"ε1": 17, "ε2": 29}, "interband_ε2": {"0.5 eV": 28, "0.75 eV": 27, "1 eV": 14, "1.25 eV": 16, "1.5 eV": 18, "2 eV": 30, "3 eV": 26, "5 eV": 9.2}, "colour_CIELAB": {"L*": 79, "a*": 1, "b*": -1, "C*": 2}, "sunlight_absorbed_by_an_opaque_piece_percent": 47, "daylight_through_a_10_nm_film_percent": 15, "width_of_hyperbolic_range_eV": 0.0, "absorption_of_a_small_sphere_in_water_um2_per_um3": {"400 to 700 nm": 8.3, "700 to 1350 nm": 3.3}, "mean_interband_ε2_from_800_to_2500_nm": 20}, "structure": {"cell": {"a": 4.245, "c": 6.069}, "sites": [["Ti", "1a", 0, 0, 0], ["Ti", "1b", 0, 0, 0.5], ["Ti", "1c", 0.5, 0.5, 0], ["Co", "4i", 0, 0.5, 0.2331], ["In", "1d", 0.5, 0.5, 0.5]], "relaxed_in": "r²SCAN", "starting_structure": "a calculated one from the Alexandria database"}, "ground_state": {"method": "r²SCAN", "program": "dft", "energy_above_hull_meV_per_atom": 17, "magnetic_order": "ferromagnetic"}, "notes_on_the_results": {"notes": ["The free electrons' plasma energy is 3.05 eV (2.6 across c and 3.8 along c). The plasmon is given for light polarised along c, where the crystal conducts best. That polarisation's ε₁ first rises through zero at 0.82 eV, but with an ε₂ of 18 that is too damped to count as a plasmon. The lowest zero that is sharp, or has little loss, is the plasmon at 14.46 eV.", "Up to 8 eV, the mean ε₂ of the transitions between bands has local peaks of 30 at 2.0 eV and 5.6 at 6.8 eV. For light polarised along c, the ε₂ of the transitions between bands is already over 1 at 0.3 eV, the lowest energy that is looked at, so no onset is given. A clear window, in which it stays under 1 just above the plasmon, is looked for only where the plasmon lies under 5 eV.", "At 633 nm, depending on the polarisation, it reflects 56% across c and 52% along c, a contrast of 4 points.", "Between 0.5 and 5 eV, a small sphere of it in water absorbs with its most prominent peak at 0.92 eV, where its cross-section for each volume is 4.5 μm² per μm³ and ε is 5.1 + 14i. By 5 eV that cross-section has risen further, to 55. The sphere's plasmon needs ε₁ near −3.5 and a small ε₂.", "From 0.43 eV to 0.82 eV, ε₁ is negative for one polarisation and positive for another. But to count as hyperbolic it has to be larger in size than ε₂ in both, and no such range is 0.05 eV wide. Within that stretch it comes nearest at 0.56 eV, where ε is 9.9 + 40i across c and −13 + 25i along c.", "The remaining notes are on the crystal's structure and ground state.", "The crystal lies 17 meV per atom above another structure of this formula, one built by analogy with a form of Ti₃Co₄Ga, in space group R-3m."]}, "run_times": {"this_property": ["r²SCAN single point with independent-particle optics (8 atoms, 768 k-points, 384-point k-mesh for the optics, 132 bands, k·p interpolation between the k-points, spin-polarised): 2.1 min on 4 vCPUs (AMD EPYC)."]}}